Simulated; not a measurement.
{"formula": "Cs3NaAu2As2", "space_group": "Pm", "property": "band gap", "method": {"name": "HSE06, without phonons or spin–orbit coupling, but for the values that name the coupling", "program": "dft", "known_error": "In our tests on 150 semiconductors to which it gave 1 to 4 eV, HSE06 missed the measured gap by 0.3 eV on average, and was up to about 1 eV too narrow in ionic ones."}, "notes": ["HSE06's band edges were sought on its k-mesh, at points where the ground state's bands lie at or near their edges, and where its own levels pointed to a narrower gap. So a place that symmetry doesn't fix is usually taken from those bands, and is only rough.", "The change that spin–orbit coupling makes to the gap is from HSE06 made self-consistent with it.", "In our tests on 16 gaps under 4 eV, HSE06 with the coupling was 0.2 eV narrower than measured on average, and it can be 1 eV narrower in an ionic crystal.", "Coordinates of k are in the reciprocal axes of the conventional cell."], "structure": {"cell": {"a": 6.683, "b": 6.296, "c": 6.574, "beta": 105.82}, "sites": [["Cs", "1a", 0, 0, 0], ["Cs", "1a", 0.3321, 0, 0.6408], ["Cs", "1b", 0.6546, 0.5, 0.9243], ["Na", "1b", 0.3821, 0.5, 0.3286], ["Au", "2c", 0.8077, 0.2426, 0.4486], ["As", "1a", 0.5489, 0, 0.2119], ["As", "1b", 0.0791, 0.5, 0.6318]], "relaxed_in": "r²SCAN+rVV10", "starting_structure": "a calculated one from the Open Quantum Materials Database"}, "values": {"band_gap_eV": 1.31, "gap_type": "indirect", "valence_top_at": "near k = (0.02, 0.16, −0.04)", "conduction_bottom_at": "Γ", "least_direct_gap_eV": 1.37, "least_direct_gap_at": "Γ", "band_gap_with_spin_orbit_eV": 1.24, "least_direct_gap_with_spin_orbit_eV": 1.33}, "ground_state": {"method": "r²SCAN+rVV10", "program": "dft", "energy_above_hull_meV_per_atom": 51, "band_gap_eV": 1.01, "band_gap_with_spin_orbit_eV": 0.94, "magnetic_order": "none"}, "notes_on_the_results": {"notes": ["At their nearest, the two edges' k-points lie 0.17 Å⁻¹ apart."]}, "run_times": {"this_property": ["HSE06 single point with band energies, 2 runs (8 atoms): 14 s (20 k-points, bands at 1 k-point) and 40 s (64 k-points, bands at 2 k-points) on 16 vCPUs (Intel Xeon).", "HSE06+SOC single point with band energies (8 atoms, 20 k-points, bands at 1 k-point): 2.4 min on 16 vCPUs (Intel Xeon).", "Together these used 53 vCPU-minutes."]}}